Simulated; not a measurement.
{"formula": "BaNi2Sc8O15", "space_group": "Cmc2_1", "property": "orbital make-up of the electronic states", "method": {"name": "r²SCAN+U (U = 2.4 eV on Ni), with Löwdin's projections of the states", "program": "our DFT code", "known_error": "In our tests on eleven compounds of Cr to Ni, VASP's U, which acts on other orbitals than our DFT code's, gave the d states 1 to 9 points more of the valence edge, in one made the lowest empty state another band's, and moved the d states' centre up by up to 0.4 eV and the anion's p down by up to 0.6 in the five where those were compared, while another choice of orbitals often changes a share by 10 to 60% of itself."}, "notes": ["Our DFT code projects the states on free atoms' orbitals, made orthogonal by Löwdin's method, and our own script averages over energy, so counts and shares are approximate.", "A shell's centre is the mean energy of the middle 80% of its filled states, over all its element's atoms, and its marks are the means around their 10% and 90% points. Its count includes its share of the bonds, so a formally empty shell has one too.", "What a shell has below the lowest energy that is counted, as in the 2s bands of N, O and F, is left out, so its count can be short.", "Energies are from the valence-band top, and states are counted down to −12 eV, or −17 for Ba 5p. A shell may have gaps between its marks, so its centre is a mean and needn't be a level. Weight in a distant band can pull a mark far out, and the centre too.", "The U lowers the filled states of the shell that it acts on and raises the empty ones, so these figures depend on its size.", "The shares of the highest filled and the lowest empty state are means over any states that are degenerate with them. Those within 0.3 eV can differ, since a flatter band nearby can outweigh that state.", "The rest of the states lies in shells that aren't named, such as most elements' outer s, or in no orbital, as between the atoms. Most metals' empty p shells aren't projected on, so their neighbours' counts and shares take in part of that weight.", "The empty d shell of Ba is projected on for the shares, and not for the counts.", "The d shells of Ba and Sc are wide enough to take in part of the neighbours' states, so their weight in the filled states can be too high.", "These states are calculated without spin–orbit coupling, which would split Ba 5p.", "The remaining notes are on the crystal's structure and ground state.", "In our tests on oxides of divalent Mn or Ni, the gap in r²SCAN with a U was mostly too narrow, by up to 1.8 eV.", "r²SCAN+U can choose the wrong magnetic order, or give one to a crystal that really has none."], "caution": "The crystal's structure or ground state is in some doubt; see the notes after the results.", "structure": {"cell": {"a": 11.98, "b": 10.741, "c": 9.735}, "sites": [["Ba", "4a", 0, 0.2249, 0.0076], ["Ni", "8b", 0.2442, 0.088, 0.1008], ["Sc", "4a", 0, 0.0645, 0.353], ["Sc", "4a", 0, 0.4386, 0.6262], ["Sc", "8b", 0.13, 0.3319, 0.3429], ["Sc", "8b", 0.1322, 0.1632, 0.637], ["Sc", "8b", 0.2365, 0.4125, 0.8744], ["O", "4a", 0, 0.1003, 0.7518], ["O", "4a", 0, 0.2468, 0.4853], ["O", "4a", 0, 0.395, 0.2236], ["O", "8b", 0.1257, 0.4819, 0.4825], ["O", "8b", 0.1283, 0.015, 0.4917], ["O", "8b", 0.1277, 0.3383, 0.7278], ["O", "8b", 0.1294, 0.1583, 0.2456], ["O", "8b", 0.2457, 0.248, 0.4874], ["O", "8b", 0.247, 0.4318, 0.2384]], "relaxed_in": "r²SCAN+U (U = 2.4 eV on Ni)", "starting_structure": "a calculated one from the Materials Project"}, "values": {"filled_shells": {"Ba 5p": {"electrons_per_atom": 5.9, "centre_eV": -11.02, "lower_mark_eV": -11.1, "upper_mark_eV": -10.7}, "Ni 3d": {"electrons_per_atom": 8.2, "centre_eV": -2.53, "lower_mark_eV": -4.8, "upper_mark_eV": -0.5}, "Sc 3d": {"electrons_per_atom": 1.2, "centre_eV": -2.62, "lower_mark_eV": -4.0, "upper_mark_eV": -1.2}, "O 2p": {"electrons_per_atom": 5.0, "centre_eV": -2.12, "lower_mark_eV": -3.8, "upper_mark_eV": -0.7}}, "shares_within_0.3_eV_of_the_valence_band_top_percent": {"O 2p": 72, "Ni 3d": 21, "Sc 3d": 4, "the rest": 3}, "shares_within_0.3_eV_of_the_conduction_band_bottom_percent": {"Ni 3d": 69, "Sc 3d": 18, "O 2p": 9, "Ba 5d": 1, "the rest": 3}, "shares_of_the_highest_filled_state_percent": {"O 2p": 72, "Ni 3d": 21, "Sc 3d": 4, "Ba 5d": 1, "the rest": 2}, "shares_of_the_lowest_empty_state_percent": {"Ni 3d": 67, "Sc 3d": 23, "O 2p": 7, "Ba 5d": 1, "the rest": 3}}, "ground_state": {"method": "r²SCAN+U", "program": "our DFT code", "energy_above_hull_meV_per_atom": 13, "magnetic_order": "antiferromagnetic", "kind_of_order_is_decided_in_this_method": false}, "notes_on_the_results": {"notes": ["The highest energy at which Ba 5p holds most of the states is −10.88 eV, and the next band begins 6.00 eV above that.", "The remaining notes are on the crystal's structure and ground state.", "The magnetic order is undecided, since the lowest states are too close to rank with confidence.", "The gap depends on the order: in r²SCAN+U and on the same k-points, another state, with a net moment of 2.0 μB per formula unit, has a gap that is 0.12 eV narrower."]}, "run_times": {"this_property": ["Our DFT code, r²SCAN+U single point with density of states, 2 runs (52 atoms, 48 k-points, 294-point k-mesh for the density of states, spin-polarised): 18 to 22 min each on 16 vCPUs (Intel Xeon).", "Of these, the runs added for the analysis of the shells (methods run: r²SCAN+U) used 6.0 vCPU-hours.", "Of these, the runs added for the analysis of the band edges (methods run: r²SCAN+U) used 4.8 vCPU-hours.", "A calculation may also rest on runs that weren't added for it."]}}